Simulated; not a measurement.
{"formula": "Mg2Rh3P", "space_group": "R-3m", "property": "relaxed structure and formation energy", "method": {"name": "r²SCAN", "program": "dft", "known_error": "On alloys and other crystals with few anions or none in our tests, it missed measured formation enthalpies by 0.05 eV per atom and volumes by 1.5% on average. Its competing phases and elements may have used any of our builds. Put on one zero, their energies agreed within 0.13 meV per atom in nine of ten, but about one magnetic run in fifty ended in another state."}, "notes": ["A learned potential took the relaxation's first steps, and DFT finished it. No distortion of lower symmetry was looked for, except any that an order of spins or orbitals brings, so the crystal may be unstable against one.", "The hull is built from a list of measured and predicted phases of these elements, in the same method. Most of those were relaxed by a learned potential and then loosely by DFT, which in a few left the potential's cell as it was.", "In our tests the cohesive energies of 22 transition metals missed by 0.4 eV per atom on average, and a compound carries its elements' errors in proportion.", "The states at the Fermi level are averaged over about 0.1 eV.", "The formation energy is relative to hcp Mg, fcc Rh and black P (measured enthalpies usually start from red P or else from white P, which lies higher).", "Our list of phases has no other structure of this formula, so none was compared."], "values": {"formation_energy_eV_per_atom": -0.654, "energy_above_hull_meV_per_atom": 47, "cohesive_energy_eV_per_atom": 4.51, "band_gap_eV": 0.0, "states_at_fermi_level_per_eV_per_atom": 0.52, "unenhanced_sommerfeld_coefficient_mJ_per_K2_per_mol_of_atoms": 1.23, "density_g_per_cm3": 7.19, "volume_Å3_per_atom": 14.94, "magnetic_order": "none", "dimensions_of_bonding": 3, "is_polar": false, "nearest_neighbours_Å": {"Rh–P": 2.37, "Mg–Rh": 2.71}, "neighbours": {"Mg": "9 Rh (3 at 2.71 and 6 at 3.01 Å), 4 Mg (1 at 2.72 and 3 at 3.22 Å) and 3 P at 3.13 Å", "Rh": "2 P at 2.37 Å (180° apart), 4 Rh at 2.69 Å and 6 Mg (2 at 2.71 and 4 at 3.01 Å)", "P": "6 Rh at 2.37 Å and 6 Mg at 3.13 Å"}, "lowest_mixture_of_other_formulas": [{"formula": "Mg3Rh5P2", "space_group": "P4/mbm", "share_of_atoms": 0.714, "formation_energy_eV_per_atom": -0.736, "structure_is_from": "Alexandria"}, {"formula": "Mg5Rh6P", "space_group": "Immm", "share_of_atoms": 0.286, "formation_energy_eV_per_atom": -0.612, "structure_is_from": "Alexandria"}], "energy_above_that_mixture_meV_per_atom": 47}, "structure": {"cell": {"a": 5.375, "c": 10.75}, "sites": [["Mg", "6c", 0, 0, 0.3736], ["Rh", "9d", 0.5, 0, 0.5], ["P", "3a", 0, 0, 0]], "relaxed_in": "r²SCAN", "before_relaxation": {"source": "a calculated one from the Alexandria database", "space_group": "R-3m", "cell": {"a": 5.423, "c": 10.839}, "sites": [["Mg", "6c", 0, 0, 0.3737], ["Rh", "9d", 0.5, 0, 0.5], ["P", "3a", 0, 0, 0]]}}, "notes_on_the_results": {"notes": ["Through its 3 P, Mg shares edges with 3 Mg, and corners with 9 Mg (Mg–P–Mg 118 to 180°). That count leaves out Rh.", "No lower state came from starting with parallel or opposed spins."]}, "run_times": {"relaxation_and_ground_state": ["The learned potential PET-MAD, first guess at the structure, which DFT may not use (6 atoms): 17 s on 4 vCPUs (AMD EPYC).", "r²SCAN single point, 8 runs: from 6 s (6 atoms, 400 k-points, light settings) to 21 s (6 atoms, 400 k-points, spin-polarised, light settings) on 4 vCPUs (AMD EPYC), summing to 98 s.", "r²SCAN single point, 3 runs (12 atoms, 200 k-points, spin-polarised, light settings): 6 to 10 s each on 16 vCPUs (AMD EPYC), summing to 23 s.", "r²SCAN relaxation (6 atoms, 484 k-points, 6 steps): 15 s on 4 vCPUs (AMD EPYC).", "r²SCAN single point with band energies (6 atoms, 676 k-points, bands at 241 k-points): 15 s on 4 vCPUs (AMD EPYC).", "Together these used 16 vCPU-minutes."]}}